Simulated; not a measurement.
{"formula": "CsCdIBr2", "space_group": "P2_1/m", "property": "effective masses", "method": {"name": "r²SCAN+rVV10 without spin–orbit coupling or phonons, as the bare bands' conductivity masses, averaged over each edge's carriers at 300 K", "program": "The DFT code and BoltzTraP2 26.3.1", "known_error": "We have no test on bands as narrow as its holes', whose masses depend strongly on the functional, and whose real carriers often hop as small polarons, while in our tests the electrons' masses of 12 semiconductors were 8% off HSE06's."}, "notes": ["A carrier's mass is the harmonic mean over directions.", "The distance to the next band is the least at one k-point, among the states within 0.1 eV of the edge.", "Spin–orbit coupling on its heavy atoms can change the masses markedly.", "The remaining notes are on the crystal's structure and ground state.", "The gap of a halide in r²SCAN+rVV10 is typically 25 to 35% too narrow, by our tests.", "With spin–orbit coupling a gap in r²SCAN+rVV10 is usually too narrow, so it needn't be nearer the real one than the gap without."], "caution": "The crystal's structure or ground state is in some doubt; see the notes after the results.", "structure": {"cell": {"a": 8.057, "b": 6.109, "c": 7.911, "beta": 82.5}, "sites": [["Cs", "2e", 0.1221, 0.25, 0.3078], ["Cd", "2e", 0.4536, 0.25, 0.8201], ["I", "2e", 0.1155, 0.25, 0.8112], ["Br", "2e", 0.5566, 0.25, 0.1227], ["Br", "2e", 0.6844, 0.25, 0.5652]], "relaxed_in": "r²SCAN+rVV10", "starting_structure": "a calculated one from the Alexandria database"}, "values": {"electron_mass_mₑ": 0.47, "electron_masses_by_direction_mₑ": {"along [101]": 0.4, "along b": 0.46, "along [10−1]": 0.56}, "electron_density_of_states_mass_mₑ": 0.45, "effective_density_of_conduction_states_at_300_K_per_cm3": 7.6e+18, "conduction_bottom_at": "Γ", "distance_to_the_next_conduction_band_eV": 0.4, "hole_mass_mₑ": 4.4, "hole_masses_by_direction_mₑ": {"along b": 3.7, "normal to the ab plane": 4.4, "along a": 5.7}, "hole_density_of_states_mass_mₑ": 5.0, "effective_density_of_valence_states_at_300_K_per_cm3": 2.8e+20, "valence_top_at": "Γ", "distance_to_the_next_valence_band_eV": 0.0}, "ground_state": {"method": "r²SCAN+rVV10", "program": "dft", "energy_above_hull_meV_per_atom": 53, "magnetic_order": "none"}, "notes_on_the_results": {"notes": ["The remaining notes are on the crystal's structure and ground state.", "The crystal's relaxation moved far from the starting structure."]}, "run_times": {"this_property": ["r²SCAN+rVV10 single point with band energies, 6 runs (10 atoms, 24 k-points): from 14 s (bands at 67 k-points) to 32 s (bands at 320 k-points) on 16 vCPUs (Intel Xeon), summing to 2.2 min.", "BoltzTraP2, band interpolation and Boltzmann transport (10 atoms, 8 bands, 622 irreducible k-points): 32 s on 4 vCPUs (AMD EPYC).", "Together these used 37 vCPU-minutes."]}}